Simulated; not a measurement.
{"formula": "Sr6ScRu2O12", "space_group": "C2/m", "property": "Mössbauer parameters", "of": {"nucleus": "99Ru"}, "method": {"name": "r²SCAN", "program": "dft", "known_error": "In our tests its isomer shifts missed 11 measured ones by 0.06 mm/s on average, of a range of 1.9."}, "notes": ["The parameters are for atoms at rest. Velocities are for the γ ray of 89.4 keV. The coupling is eQVzz, for the excited level's tabulated quadrupole moment Q of +231 mb (Stone, IAEA, INDC(NDS)-0833, 2021).", "The hyperfine field rests on the calculated magnetic order, leaves out its orbital and dipolar parts, which can be as large, and isn't given as a value. In our tests on two oxides, with parallel spins, it was 0.9 and 2.9 times the measured one.", "The isomer shift is against Ru metal, from the density at the nucleus by a straight line that is fitted to the measured shifts of 11 sites. Four of those are complex ions, which we calculated in salts of our own choice. We haven't compared this nucleus's calculated couplings with measured ones.", "The gradients are those of the magnetic state, whose order, uneven filling of the orbitals or slight distortion can give a site a gradient or an asymmetry that the structure's symmetry forbids.", "The gradient at Ru depends on how its open d shell is filled, which spin–orbit coupling, left out here, can change. In our tests on four salts of Fe with nearly degenerate d orbitals, the splittings were mostly 1.6 to 3 times too large.", "Where the asymmetry is near 1, the signs and Vzz's axis say little.", "The remaining notes are on the crystal's structure and ground state.", "Without a U, r²SCAN can turn an insulating oxide or halide with moments into a metal.", "r²SCAN can give a metal moments that are too large, or that the real one lacks, and can choose the wrong order."], "caution": "Some of these results are doubtful; see the notes after them.", "structure": {"cell": {"a": 16.791, "b": 5.599, "c": 6.883, "beta": 113.98}, "sites": [["Sr", "4i", 0.118, 0, 0.7122], ["Sr", "4i", 0.2124, 0, 0.2888], ["Sr", "4i", 0.4508, 0, 0.7108], ["Sc", "2a", 0, 0, 0], ["Ru", "4i", 0.3328, 0, 0.0015], ["O", "4e", 0.25, 0.25, 0], ["O", "4i", 0.0587, 0, 0.3334], ["O", "4i", 0.2805, 0, 0.6835], ["O", "4i", 0.3839, 0, 0.3171], ["O", "8j", 0.0855, 0.2583, -0.0025]], "relaxed_in": "r²SCAN", "starting_structure": "a guess, made by putting other elements into another crystal's structure, and relaxing or resizing it with learned potentials"}, "values": {"sites": {"Ru": {"isomer_shift_mm_per_s": -0.08, "quadrupole_coupling_mm_per_s": 0.34, "Vzz_1e21_V_per_m2": 4.41, "asymmetry": 0.81, "Vzz_axis": "towards a neighbouring O", "contact_hyperfine_field_T": null}}}, "ground_state": {"method": "r²SCAN", "program": "dft", "energy_above_hull_meV_per_atom": 0, "magnetic_order": "ferromagnetic", "kind_of_order_is_decided_in_this_method": false}, "notes_on_the_results": {"notes": ["At Ru, a coarser mesh of k-points changes the quadrupole coupling by 0.02 mm/s.", "At Ru the calculation gives a contact hyperfine field of −41.6 T, counted as positive along the crystal's net spin moment.", "By Löwdin's projections, Ru's d orbitals hold 6.11 electrons, and dxy + dx²−y² − (dxz + dyz)/2 − dz² is +0.13, with z along the axis of Vzz. These counts move charge from anions to cations, so they compare only between sites with like neighbours, and to about 0.03 electron. A positive imbalance makes Vzz more positive, but uneven p orbitals, which aren't counted, often outweigh it.", "The remaining notes are on the crystal's structure and ground state.", "The magnetic order is undecided, since the lowest states are too close to rank with confidence.", "The ground state leaves out spin–orbit coupling, which is strong on Ru, and can change or remove the moments, and with them the order and any gap."]}, "run_times": {"this_property": ["r²SCAN single point with electric field gradients, 2 runs (21 atoms, spin-polarised): 73 s (315 k-points) and 2.7 min (768 k-points) on 16 vCPUs (AMD EPYC).", "r²SCAN single point (21 atoms, 480 k-points, spin-polarised): 1.9 min on 16 vCPUs (AMD EPYC).", "Together these used 93 vCPU-minutes."]}}